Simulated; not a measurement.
{"property": "binding energies and charge levels of a defect pair", "host": "wurtzite GaN", "formula": "GaN", "space_group": "P6_3mc", "defect": "Ca on a site of Ga next to P on a site of N", "symbol": "Ca_Ga–P_N", "method": "The defects' values and the gaps are calculated by DFT, and not measured. The main ones are the hybrid HSE06's, with r²SCAN's beside them where those were obtained. The program is the DFT code, a plane-wave PAW code, at 420 eV, with one mean-value k-point in each supercell. In every functional the cell is held at r²SCAN's lattice, and the host's sites and the distances between them are r²SCAN's. At each charge r²SCAN relaxed many starts in the small cell (sites, bonds made or broken, spins and random moves), and the best of those in the main cell. HSE06 then relaxed the best few at the charges that might be stable, with further starts where a carrier might settle on one atom. Charged cells have Kumagai and Oba's correction (Phys. Rev. B 89, 195205), by our own code, with the static permittivity. Band edges are the perfect crystal's in the same functional, a hybrid's from a coarse mesh plus r²SCAN's change to a fine one, and they aren't shifted to the measured gap. As a check of the size, r²SCAN's lowest structures were relaxed again in the large cell. There is no spin–orbit coupling, dispersion term or vibrational energy. Each run's spin is collinear and fixed. Open shells with no net spin were tried only on dangling bonds in a covalent crystal, or where some moments had turned over by themselves. Holes on separate anions were mostly tried only with parallel spins, so their net spin is undecided.", "known_error": "Against 60 measured levels of pairs, most of them in Si and none a deep one in an oxide, this method's HSE06 missed by 0.09 eV on average and by at most 0.42, so close levels or spins may be in the wrong order, and 14 of the 60 came out metastable or at or beyond a band's edge. Against 18 measured binding energies HSE06 missed by 0.21 eV on average and by at most 0.74, nearly always binding too strongly. Other functionals' values weren't checked against measurements. Levels in wide-gap oxides and nitrides are probably less sure, since they move with the share of exact exchange. The large cell moved about 95% of r²SCAN's levels and bindings by 0.09 eV or less, though it tends to move a layered host's further. Searching 61 defects again, with three times the random moves, found a lower state in HSE06 for 5 of them, by 0.2 to 0.5 eV, and at 7 of 183 stable charges.", "definitions": "The two parts are nearest neighbours of their kinds of site, and an interstitial lies beside its partner or on an atom beside it. A binding energy is the separate parts' energy less the pair's, so it's positive where they attract. At a fixed charge the parts share it in the cheapest way that their counted states allow, which may leave a hole (h⁺) or an electron (e⁻) to the crystal. At a given Fermi level each has its own stable charge, and electrons come and go at that level. A neutral defect is the lowest of its neutral state and its charged ones with their carriers given to the crystal, at the band's edge or self-trapped. Each charge has the lowest sites, shape and spin that were found for it, so a level may join states on unlike sites. Levels are thermodynamic. Stable charges, structures and unlabelled values are HSE06's. A level at or just beyond an edge is of a localised state, and may lie inside the real gap, above all where HSE06's is too narrow. Another functional's values are for the same charges, from its own valence band, and may lie outside its own gap. They're left out where no such state was obtained in it, or its lowest isn't counted. A state isn't counted if a carrier has over 30% of its weight spread on the far half of the atoms, so shallow, hydrogen-like levels are missing, and such a donor or acceptor shows as charged across the gap. Nor is one in which the host breaks down at an extreme charge, by joining its anions with more holes than the parts bring or by further atoms leaving their sites, though most that have a milder charge's shape do count, as do most pairs with v_O at +2. Such states weren't searched in full. A state's energy is its cell's less the perfect cell's, with its electrons exchanged at the valence band's top and no reservoir for its atoms. Its nearest atoms are in Å from its middle. An atom's moment is the spin in its share of the cell, which can be a neighbour's dangling bond's. A small v is a vacancy.", "notes_with_values_in_HSE06_unless_they_name_another_method": ["Some of these results are doubtful; see the notes after them."], "band_gap_eV": {"HSE06": 3.2, "r2SCAN": 2.35}, "binding_energies": {"at_fixed_charge": [{"reaction": "Ca_Ga(+1) + P_N(+1) + 3 h⁺ → Ca_Ga–P_N(+5)", "binding_eV": {"HSE06": 2.86}}, {"reaction": "Ca_Ga(0) + P_N(+1) → Ca_Ga–P_N(+1)", "binding_eV": {"HSE06": 0.99, "r2SCAN": 0.38, "r2SCAN_in_the_large_cell": 0.37}}, {"reaction": "Ca_Ga(0) + P_N(0) → Ca_Ga–P_N(0)", "binding_eV": {"HSE06": 0.12, "r2SCAN": 0.0, "r2SCAN_in_the_large_cell": 0.02}}, {"reaction": "Ca_Ga(-1) + P_N(0) → Ca_Ga–P_N(-1)", "binding_eV": {"HSE06": -0.5, "r2SCAN": -0.5, "r2SCAN_in_the_large_cell": -0.47}}], "by_fermi_level_in_HSE06": [{"fermi_level": "the valence band's top", "reaction": "Ca_Ga(+1) + P_N(+1) → Ca_Ga–P_N(+5) + 3 e⁻", "binding_eV": {"HSE06": 2.86}}, {"fermi_level": "mid-gap", "reaction": "Ca_Ga(-1) + P_N(0) → Ca_Ga–P_N(-1)", "binding_eV": {"HSE06": -0.5}}, {"fermi_level": "the conduction band's bottom", "reaction": "Ca_Ga(-1) + P_N(0) → Ca_Ga–P_N(-1)", "binding_eV": {"HSE06": -0.5}}], "between_neutral_defects_in_HSE06": {"binding_eV": {"HSE06": 0.12}, "with_their_carriers_in_the_crystal": []}, "further_apart_in_r2SCAN": {"charge": -1, "about": "Some pairings beyond nearest neighbours, on the nearest pair's kinds of site, each relaxed once at its spin, with no search. A negative energy means that it's bound more strongly.", "pairings": [{"sites_apart_Å": 3.23, "energy_above_the_nearest_pair_eV": {"r2SCAN": -1.13}}, {"sites_apart_Å": 3.73, "energy_above_the_nearest_pair_eV": {"r2SCAN": -0.72}}, {"sites_apart_Å": 3.74, "energy_above_the_nearest_pair_eV": {"r2SCAN": -0.61}}, {"sites_apart_Å": 4.54, "energy_above_the_nearest_pair_eV": {"r2SCAN": -0.42}}, {"sites_apart_Å": 4.54, "energy_above_the_nearest_pair_eV": {"r2SCAN": -0.41}}]}}, "stable_charges_in_HSE06": [5, 1, 0, -1], "charge_transition_levels": [{"transition": "(+5/+1)", "above_valence_band_eV": {"HSE06": 0.48}, "below_conduction_band_in_HSE06_eV": 2.72}, {"transition": "(+1/0)", "above_valence_band_eV": {"HSE06": 1.03, "r2SCAN": 0.3, "r2SCAN_in_the_large_cell": 0.27}, "below_conduction_band_in_HSE06_eV": 2.17}, {"transition": "(0/-1)", "above_valence_band_eV": {"HSE06": 1.1, "r2SCAN": 0.66, "r2SCAN_in_the_large_cell": 0.65}, "below_conduction_band_in_HSE06_eV": 2.1}], "levels_of_metastable_charges_between": [{"transition": "(+5/+4)", "above_valence_band_eV": {"HSE06": 0.74}, "below_conduction_band_in_HSE06_eV": 2.46}, {"transition": "(+4/+3)", "above_valence_band_eV": {"HSE06": 0.47}, "below_conduction_band_in_HSE06_eV": 2.72}, {"transition": "(+3/+2)", "above_valence_band_eV": {"HSE06": 0.51}, "below_conduction_band_in_HSE06_eV": 2.68}, {"transition": "(+2/+1)", "above_valence_band_eV": {"HSE06": 0.17, "r2SCAN": -0.26}, "below_conduction_band_in_HSE06_eV": 3.03}], "parts_alone": {"Ca_Ga": {"stable_charges_in_HSE06": [1, 0, -1], "charge_transition_levels": [{"transition": "(+1/0)", "above_valence_band_eV": {"HSE06": 0.03}, "below_conduction_band_in_HSE06_eV": 3.17}, {"transition": "(0/-1)", "above_valence_band_eV": {"HSE06": 0.49, "r2SCAN": 0.16, "r2SCAN_in_the_large_cell": 0.16}, "below_conduction_band_in_HSE06_eV": 2.71}]}, "P_N": {"stable_charges_in_HSE06": [1, 0], "charge_transition_levels": [{"transition": "(+1/0)", "above_valence_band_eV": {"HSE06": 0.16, "r2SCAN": -0.08, "r2SCAN_in_the_large_cell": -0.07}, "below_conduction_band_in_HSE06_eV": 3.04}]}}, "states": [{"method": "HSE06", "charge": 5, "stable_for_fermi_levels_eV": [0.0, 0.48], "net_spin_μB": 0, "structure": "One Ca lies between the sites, with 4 N at 2.13 to 2.81 Å, 1 P at 2.62 Å and 1 Ga at 2.73 Å. One P lies between the sites, with 3 N at 1.67 to 1.73 Å, 3 Ga at 2.43 to 2.63 Å and 1 Ca at 2.62 Å. A 4-fold site of Ga is empty, 1.45 Å from the Ca and 1.48 Å from the P. A 4-fold site of N is empty, 1.26 Å from the Ca and 2.39 Å from the P. The two empty sites are 1.95 Å apart. Those two atoms are 2.62 Å apart. Of the host's other atoms, these have drawn together: Ga–Ga from 3.18 to 2.64 Å, Ga–Ga from 3.18 to 2.65 Å and Ga–N from 3.23 to 2.18 Å. Of the host's other atoms, these have drawn apart: Ga–N from 1.95 to 2.83 Å.", "energy_eV": {"HSE06": 1595.338}, "of_which_Kumagai_Oba_correction_eV": 4.098, "nearest_atoms": ["Ca -0.33 -0.74 -0.77", "P 0.18 1.15 0.97", "N -0.66 0.33 2.15", "N -0.61 2.02 -0.26", "N 0.80 2.48 1.89", "N -2.45 -0.78 -0.52", "Ga 2.62 0.43 0.36", "N -0.74 0.20 -2.97", "Ga 1.05 3.21 0.03", "Ga -0.87 2.18 3.01", "Ga 0.92 -3.06 0.44", "N -0.72 -3.36 -0.44", "Ga 0.95 -0.66 -3.26"]}, {"method": "HSE06", "charge": 4, "stable_for_fermi_levels_eV": null, "net_spin_μB": 1, "structure": "One Ca lies between the sites, with 4 N at 2.13 to 2.88 Å, 1 P at 2.53 Å and 1 Ga at 2.73 Å. One P lies between the sites, with 3 N at 1.67 to 1.73 Å, 3 Ga at 2.40 to 2.60 Å and 1 Ca at 2.53 Å. A 4-fold site of Ga is empty, 1.22 Å from the Ca and 1.57 Å from the P. A 4-fold site of N is empty, 1.34 Å from the Ca and 2.49 Å from the P. The two empty sites are 1.95 Å apart. Those two atoms are 2.53 Å apart. Of the host's other atoms, these have drawn together: Ga–N from 3.23 to 2.28 Å. Of the host's other atoms, these have drawn apart: Ga–N from 1.95 to 2.66 Å. Its largest moments, in μB, are 0.28 on Ga, 0.15 on Ga and 0.14 on Ca.", "energy_eV": {"HSE06": 1596.079}, "of_which_Kumagai_Oba_correction_eV": 2.697}, {"method": "HSE06", "charge": 3, "stable_for_fermi_levels_eV": null, "net_spin_μB": 0, "structure": "One P lies between the sites, with 2 N at 1.73 to 1.74 Å and 4 Ga at 2.17 to 2.70 Å. One Ca lies 0.33 Å from a 4-fold site of Ga, with 3 N at 2.20 to 2.27 Å. A 4-fold site of N is empty, 1.46 Å from the P and 1.63 Å from the Ca. Those two atoms are 3.00 Å apart. Of the host's other atoms, these have drawn together: Ga–N from 3.23 to 2.25 Å. Of the host's other atoms, these have drawn apart: N–Ga from 1.95 to 2.53 Å and Ga–N from 1.95 to 3.01 Å.", "energy_eV": {"HSE06": 1596.554}, "of_which_Kumagai_Oba_correction_eV": 1.696}, {"method": "HSE06", "charge": 2, "stable_for_fermi_levels_eV": null, "net_spin_μB": 1, "structure": "One Ca lies between the sites, with 6 N at 2.16 to 2.69 Å, 3 Ga at 2.56 to 2.80 Å and 1 P at 2.73 Å. One P lies 0.75 Å from a 4-fold site of N, with 1 N at 1.70 Å, 2 Ga at 2.28 to 2.30 Å and 1 Ca at 2.73 Å. A 4-fold site of Ga is empty, 1.29 Å from the Ca and 1.49 Å from the P. Those two atoms are 2.73 Å apart. Of the host's other atoms, these have drawn apart: N–Ga from 1.95 to 3.39 Å. Its largest moments, in μB, are 0.45 on P and 0.17 on N.", "energy_eV": {"HSE06": 1597.067}, "of_which_Kumagai_Oba_correction_eV": 0.739}, {"method": "HSE06", "charge": 1, "stable_for_fermi_levels_eV": [0.48, 1.03], "net_spin_μB": 0, "structure": "One Ca lies on a 4-fold site of Ga, with 3 N at 2.21 to 2.24 Å and 1 P at 2.65 Å. One P lies 0.91 Å from a 4-fold site of N, with 1 N at 1.80 Å, 3 Ga at 2.17 to 2.29 Å and 1 Ca at 2.65 Å. Those two atoms are 2.65 Å apart. Of the host's other atoms, these have drawn apart: Ga–N from 1.95 to 2.75 Å.", "energy_eV": {"HSE06": 1597.238}, "of_which_Kumagai_Oba_correction_eV": 0.235, "nearest_atoms": ["Ca -1.16 0.54 0.35", "P 1.16 -0.54 -0.35", "N 2.96 -0.46 -0.28", "Ga 2.06 1.07 0.79", "N -3.06 -0.41 -0.24", "N -1.26 2.68 -0.23", "N -1.27 0.61 2.58", "Ga 0.34 -2.43 0.60", "Ga 0.35 -0.29 -2.47"], "next_state_found": {"method": "HSE06", "higher_by_eV": {"HSE06": 0.24}, "net_spin_μB": 0, "structure": "One Ga lies between the sites, with 3 N at 1.87 to 2.16 Å, 1 P at 2.18 Å and 2 Ga at 2.58 to 2.59 Å. One Ca lies on a 4-fold site of Ga, with 3 N at 2.19 to 2.30 Å and 1 P at 2.78 Å. One P lies between the sites, with 1 N at 1.78 Å and 4 Ga at 2.18 to 2.60 Å. A 4-fold site of N is empty, 2.41 Å from the Ga, 1.74 Å from the Ca and 1.13 Å from the P. A 4-fold site of Ga is empty, 1.09 Å from the Ga, 3.07 Å from the Ca and 1.27 Å from the P. The two empty sites are 1.95 Å apart."}}, {"method": "HSE06", "charge": 0, "stable_for_fermi_levels_eV": [1.03, 1.1], "net_spin_μB": 1, "structure": "One Ca lies 0.53 Å from a 4-fold site of Ga, with 4 N at 2.18 to 2.58 Å and 1 P at 2.61 Å. One P lies on a 4-fold site of N, with 3 Ga at 2.23 Å and 1 Ca at 2.61 Å. Those two atoms are 2.61 Å apart. Its largest moments, in μB, are 0.62 on P.", "energy_eV": {"HSE06": 1598.269}, "of_which_Kumagai_Oba_correction_eV": 0, "nearest_atoms": ["Ca 0.01 0.00 -1.30", "P -0.01 0.00 1.30", "N 1.89 -1.08 -1.51", "N 0.00 2.18 -1.51", "N -1.88 -1.08 -1.51", "Ga -1.87 -1.07 1.87", "Ga 0.00 2.15 1.87", "Ga 1.86 -1.07 1.87", "N 0.01 0.01 -3.89"], "next_state_found": {"method": "HSE06", "higher_by_eV": {"HSE06": 0.18}, "net_spin_μB": 1, "structure": "One Ca lies 0.35 Å from a 4-fold site of Ga, with 3 N at 2.18 to 2.19 Å and 1 P at 2.56 Å. One P lies on a 4-fold site of N, with 3 Ga at 2.22 to 2.23 Å and 1 Ca at 2.56 Å. Those two atoms are 2.56 Å apart. Its largest moments, in μB, are 0.64 on P and 0.10 on Ca."}}, {"method": "HSE06", "charge": -1, "stable_for_fermi_levels_eV": [1.1, 3.2], "net_spin_μB": 0, "structure": "One Ca lies 0.63 Å from a 4-fold site of Ga, with 4 N at 2.20 to 2.52 Å, 1 P at 2.52 Å and 3 Ga at 2.83 Å. One P lies on a 4-fold site of N, with 3 Ga at 2.19 Å and 1 Ca at 2.52 Å. Those two atoms are 2.52 Å apart.", "energy_eV": {"HSE06": 1599.37}, "of_which_Kumagai_Oba_correction_eV": 0.08, "nearest_atoms": ["Ca 0.00 0.00 -1.26", "P 0.00 0.00 1.26", "Ga -1.78 -1.02 2.03", "Ga 0.00 2.05 2.03", "Ga 1.78 -1.02 2.03", "N 1.91 -1.10 -1.41", "N -1.90 -1.09 -1.42", "N 0.01 2.20 -1.41", "N 0.01 0.01 -3.78"], "next_state_found": {"method": "HSE06", "higher_by_eV": {"HSE06": 0.14}, "net_spin_μB": 0, "structure": "One Ca lies 0.75 Å from a 4-fold site of Ga, with 3 N at 2.20 Å, 1 P at 2.54 Å and 2 Ga at 2.77 Å. One P lies on a 4-fold site of N, with 3 Ga at 2.20 to 2.21 Å and 1 Ca at 2.54 Å. Those two atoms are 2.54 Å apart."}}], "search": {"charges_tried": [-3, -2, -1, 0, 1, 2, 3, 4, 5, 6, 7], "r2SCAN_relaxations_in_the_small_cell": 693, "r2SCAN_relaxations_in_the_main_cell": 65, "HSE06_relaxations": 37}, "host_crystal": {"lattice": "relaxed in r²SCAN", "primitive_cell_Å": ["3.1830 0.0000 0.0000", "-1.5915 2.7566 0.0000", "0.0000 0.0000 5.1833"], "atoms_Å": ["Ga 0.0000 1.8377 0.0001", "Ga 1.5915 0.9189 2.5917", "N 0.0000 1.8377 1.9530", "N 1.5915 0.9189 4.5447"], "static_permittivity_in_r2SCAN_xx_yy_zz": [9.6, 9.6, 10.6], "supercells": {"small": {"atoms": 72, "nearest_image_Å": 9.9}, "main": {"atoms": 156, "nearest_image_Å": 12.6, "matrix": [[3, -1, 1], [-2, -3, 2], [1, -2, -2]], "k_point": [0.23, 0.27, 0.25]}, "large": {"atoms": 312, "nearest_image_Å": 16.4}}}, "notes_on_the_results": {"notes_with_values_in_HSE06_unless_they_name_another_method": ["Ca_Ga–P_N(+5) is metastable: in r²SCAN the same atoms are 2.27 eV lower as another defect, which isn't counted and wasn't itself searched. There: One Ga lies between the sites, with 4 N at 1.86 to 2.02 Å, 3 Ga at 2.56 to 2.60 Å and 1 Ca at 2.58 Å. One Ca lies between the sites, with 4 N at 2.50 to 2.51 Å, 6 Ga at 2.58 to 3.16 Å and 1 P at 2.96 Å. One P lies on a 4-fold site of Ga, with 3 N at 1.74 to 1.75 Å. A 4-fold site of Ga is empty, 1.10 Å from the Ga, 1.56 Å from the Ca and 3.17 Å from the P. A 4-fold site of N is empty, 3.05 Å from the Ga, 1.06 Å from the Ca and 1.93 Å from the P. The two empty sites are 1.95 Å apart.", "Ca_Ga–P_N(+5) has a charge correction of 4.1 eV, so its energy is less sure.", "Ca_Ga–P_N(+5) fits a point charge poorly, so its correction may be off by 0.3 eV, by a rough estimate.", "In r²SCAN, at some Fermi levels, the atoms of Ca_Ga–P_N are lower as another defect of charge +3, which isn't counted. There: One Ga lies between the sites, with 4 N at 1.85 to 2.03 Å, 1 Ca at 2.53 Å and 3 Ga at 2.54 to 2.63 Å. One Ca lies between the sites, with 4 N at 2.30 to 2.43 Å, 1 P at 2.46 Å and 5 Ga at 2.53 to 2.94 Å. One P lies on a 4-fold site of Ga, with 3 N at 1.71 to 1.82 Å and 1 Ca at 2.46 Å. A 4-fold site of Ga is empty, 1.10 Å from the Ga, 1.59 Å from the Ca and 3.39 Å from the P. A 4-fold site of N is empty, 3.05 Å from the Ga, 1.45 Å from the Ca and 2.16 Å from the P. The two empty sites are 1.95 Å apart."]}, "run_times": ["search of many r²SCAN relaxations, four at a time, in the small cell, 14 runs (72 atoms): 466 to 2,679 s each on 16 vCPUs (AMD EPYC).", "r²SCAN relaxation, in the main cell, 71 runs: 49 to 500 s each on 8 vCPUs (AMD EPYC, Intel Xeon).", "HSE06 band edges, in the primitive cell (4 atoms): 11 s on 32 vCPUs (AMD EPYC).", "r²SCAN band edges, in the primitive cell, 2 runs (4 atoms): 6 to 9 s each on 32 vCPUs (AMD EPYC).", "HSE06 relaxation, in the main cell, 38 runs: 6 to 30 s each on one H100.", "r²SCAN relaxation, in the large cell: 58 s on 32 vCPUs (AMD EPYC).", "r²SCAN relaxation, in the large cell, 4 runs: 6 to 9 s each on one H100."]}